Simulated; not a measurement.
{"formula": "LiSn2F5", "space_group": "Cc", "property": "Mössbauer parameters", "of": {"nucleus": "119Sn"}, "method": {"name": "r²SCAN", "program": "dft", "known_error": "In our tests its isomer shifts missed 27 measured ones by 0.12 mm/s on average, and its splittings were typically a quarter off, and too large for tin(II)."}, "notes": ["The parameters are for atoms at rest. Velocities are for the γ ray of 23.87 keV. The splitting has the sign of eQVzz, for the excited level's tabulated quadrupole moment Q of −132 mb (Stone, IAEA, INDC(NDS)-0833, 2021). A site's number counts its element's sites in the structure's order.", "The isomer shift is against CaSnO₃ or SnO₂, from the density at the nucleus by a straight line that is fitted to the measured shifts of 27 sites. How well it ranks similar crystals hasn't been tested.", "Spin–orbit coupling is left out, which can move the gradients at and beside Sn. In our tests it moved some heavy elements' by next to nothing, and Bi's in Bi₂Se₃ by over half.", "The remaining notes are on the crystal's structure and ground state.", "The gap of a halide in r²SCAN is typically 25 to 35% too narrow, by our tests."], "structure": {"cell": {"a": 13.153, "b": 5.299, "c": 8.333, "beta": 124.84}, "sites": [["Li", "4a", 0, 0.0082, 0], ["Sn", "4a", 0.1216, 0.4632, 0.4224], ["Sn", "4a", 0.3196, 0.0052, 0.3904], ["F", "4a", 0.0121, 0.1856, 0.2167], ["F", "4a", 0.0507, 0.34, 0.5946], ["F", "4a", 0.1752, 0.0508, 0.0885], ["F", "4a", 0.3338, 0.3638, 0.8275], ["F", "4a", 0.4447, 0.1614, 0.318]], "relaxed_in": "r²SCAN", "starting_structure": "a calculated one from the Alexandria database"}, "values": {"sites": {"Sn1": {"isomer_shift_mm_per_s": 3.74, "quadrupole_splitting_mm_per_s": 1.65, "Vzz_1e21_V_per_m2": -19.0, "asymmetry": 0.54, "Vzz_axis": "at 38° to its shortest bond (to F)"}, "Sn2": {"isomer_shift_mm_per_s": 3.58, "quadrupole_splitting_mm_per_s": 1.68, "Vzz_1e21_V_per_m2": -19.9, "asymmetry": 0.34, "Vzz_axis": "at 35° to its shortest bond (to F)"}}, "mean_isomer_shift_mm_per_s": 3.66}, "ground_state": {"method": "r²SCAN", "program": "dft", "energy_above_hull_meV_per_atom": 59, "magnetic_order": "none"}, "notes_on_the_results": {"notes": ["By Löwdin's projections, Sn1's valence shell holds 1.76 s and 1.10 p electrons, of which the p orbital along the axis of Vzz holds 0.47 electrons, and the two across it 0.32 each on average; Sn2's valence shell holds 1.74 s and 1.12 p electrons, of which the p orbital along the axis of Vzz holds 0.49 electrons, and the two across it 0.31 each on average. These counts move charge from anions to cations, so they compare only between sites with like neighbours, and to about 0.03 electron. In our tests an imbalance of under 0.2 electron followed the gradient poorly. In a few test crystals an s electron was worth about +3.6 mm/s of shift, and a p electron −0.4.", "The remaining notes are on the crystal's structure and ground state.", "Another structure of this formula, one built by analogy with a form of NaSn₂F₅, in space group P4_2bc, lies 53 meV per atom below the crystal."]}, "run_times": {"this_property": ["r²SCAN single point with electric field gradients (16 atoms, 180 k-points): 9 s on 16 vCPUs (Intel Xeon).", "r²SCAN single point (16 atoms, 180 k-points): 23 s on 16 vCPUs (Intel Xeon).", "Together these used 8.5 vCPU-minutes."]}}